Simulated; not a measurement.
{"material": "amorphous Ti₀.₇Al₀.₃O₁.₁₃N₀.₄₈ on GaN", "family": "amorphous insulators on GaN and silicon carbide", "design": {"channel": "GaN", "host": "Ti", "guest": "Al", "share": 0.3, "nitrogen": 0.3}, "what": "one cell of amorphous Ti₀.₇Al₀.₃O₁.₁₃N₀.₄₈", "formula": "Al13Ti30N21O48", "method": "Quenched from the melt with the learned potential PET-MAD, which also gave the vibrations, and relaxed with its cell in r²SCAN (our DFT code). The gap with vibrations is from one snapshot, so its difference from the gap at rest is noisy. A gap is at Γ. It passes over one filled level for every 20 anions, and up to as many empty ones that are spread over fewer than ten atoms. The optical permittivity is from r²SCAN in VASP.", "check_against_measurements": {"summary": "Barriers for holes were compared with 18 photoemission values from three groups, mostly of simple oxides on GaN. A change of insulator within one group's values was 0.63 eV off, against 1.03 eV for predicting no change, but among the metal oxides alone it was hardly better than predicting no change. Barriers for electrons failed the same check (1.6 eV off, no better than no change), and oxynitrides, the interface's own dipole and the other properties are unchecked.", "properties": {"barrier for holes": {"bar": "missed, with an error in a change of 0.63 eV, where 0.5 was allowed and predicting no change gives 1.03", "least_change_taken_as_resolved": "0.65 eV"}}, "failed": {"barrier for electrons": "an error in a change of 1.63 eV, against a bar of 0.50 and 1.60 for predicting no change"}}, "known_limit": "Against 12 measured cases on GaN and SiC, ten of this method's conduction edges were within about 0.8 eV, as often high as low. MgO's was about 3 eV too low, and that of an oxide of Al and Ti 1.5 eV too high. So a change in the barrier for electrons between insulators was no better than predicting none.", "caveats": ["By our own rule, a cell is partly crystallised if its cations' strongest Bragg peak is over half a perfect crystal's. Glassy ones have 0.15 to 0.4 of it, and some lie between.", "The hybrid's gaps of these glasses can miss those of real films by about 2 eV either way. Silica's is 9.9 eV against a measured 8.9 (Afanas'ev and Stesmans, 2000), and MgO's barriers on GaN are 2.3 eV for holes and 0.1 for electrons, against a measured 1.2 and 2.8 (Supardan and colleagues, 2019)."], "quench_ps": 13.8, "partly_crystallised": false, "gap_ev": {"r2scan": 2.34, "hse06": 3.331, "dielectric_dependent_pbe0": 3.505, "dielectric_dependent_pbe0_with_vibrations": 3.262}, "cations": {"Al": {"anions_around": 4.462, "median_bond_angstrom": 1.829}, "Ti": {"anions_around": 5.3, "median_bond_angstrom": 1.95}}, "largest_force_left_ev_angstrom": 0.03, "structure_from_learned_potential": {"lattice_angstrom": [[11.118, 0.0, 0.0], [0.0, 11.118, 0.0], [0.0, 0.0, 11.118]], "sites_fractional": [["O", 0.4294, 0.8524, 0.7726], ["O", 0.361, 0.0683, 0.7343], ["O", 0.4372, 0.4383, 0.1097], ["Ti", 0.411, 0.9093, 0.3612], ["N", 0.9491, 0.7961, 0.4422], ["Ti", 0.5666, 0.0544, 0.002], ["Ti", 0.8193, 0.97, 0.9744], ["O", 0.4906, 0.9267, 0.5245], ["Ti", 0.2503, 0.6908, 0.5835], ["Ti", 0.8938, 0.3113, 0.1035], ["O", 0.8442, 0.5815, 0.843], ["O", 0.2807, 0.0079, 0.3631], ["N", 0.5165, 0.8892, 0.9924], ["N", 0.1573, 0.9296, 0.8331], ["O", 0.3219, 0.3206, 0.9709], ["Ti", 0.149, 0.1528, 0.0783], ["Al", 0.934, 0.4021, 0.5914], ["Ti", 0.5777, 0.8606, 0.8361], ["O", 0.9518, 0.5607, 0.5761], ["Ti", 0.3235, 0.1923, 0.3411], ["O", 0.2024, 0.2934, 0.3634], ["Al", 0.6454, 0.2979, 0.8811], ["Al", 0.8023, 0.5797, 0.5172], ["Ti", 0.7221, 0.3871, 0.3786], ["O", 0.8759, 0.0613, 0.5823], ["N", 0.0253, 0.2195, 0.1893], ["O", 0.9974, 0.3568, 0.7244], ["O", 0.0934, 0.1244, 0.656], ["Ti", 0.0111, 0.7299, 0.5878], ["O", 0.3647, 0.5409, 0.3467], ["N", 0.8131, 0.3629, 0.2384], ["O", 0.0251, 0.4934, 0.2973], ["Al", 0.7953, 0.4831, 0.9641], ["O", 0.7859, 0.3113, 0.973], ["N", 0.9217, 0.9276, 0.095], ["O", 0.9862, 0.2965, 0.4742], ["Ti", 0.4605, 0.0732, 0.6006], ["N", 0.2701, 0.3176, 0.7305], ["Al", 0.7909, 0.735, 0.097], ["N", 0.9365, 0.697, 0.1782], ["O", 0.348, 0.5529, 0.5965], ["Al", 0.4572, 0.44, 0.2649], ["N", 0.4499, 0.2772, 0.2708], ["O", 0.1199, 0.0032, 0.1275], ["O", 0.5597, 0.6797, 0.5101], ["Ti", 0.049, 0.8108, 0.1171], ["Ti", 0.8631, 0.9549, 0.4437], ["Al", 0.8698, 0.5266, 0.2071], ["Al", 0.0099, 0.1453, 0.5245], ["N", 0.1151, 0.8774, 0.5924], ["O", 0.4541, 0.6322, 0.0054], ["O", 0.1578, 0.6793, 0.7222], ["Ti", 0.681, 0.9515, 0.2559], ["O", 0.2882, 0.1722, 0.164], ["Ti", 0.6348, 0.8244, 0.5523], ["Ti", 0.0125, 0.669, 0.3387], ["O", 0.6213, 0.1134, 0.618], ["N", 0.7091, 0.8815, 0.4244], ["O", 0.8924, 0.0247, 0.8259], ["O", 0.7789, 0.8065, 0.9427], ["O", 0.379, 0.0854, 0.9588], ["O", 0.4082, 0.514, 0.8281], ["O", 0.7436, 0.2417, 0.7493], ["O", 0.6938, 0.8941, 0.6993], ["Ti", 0.7983, 0.7164, 0.7822], ["Al", 0.0825, 0.552, 0.0185], ["O", 0.9544, 0.7928, 0.7521], ["O", 0.7522, 0.5804, 0.0881], ["O", 0.526, 0.0021, 0.2763], ["N", 0.1353, 0.6527, 0.4743], ["O", 0.6208, 0.6948, 0.8152], ["Ti", 0.3242, 0.4934, 0.9872], ["O", 0.5192, 0.422, 0.5845], ["Al", 0.0993, 0.7721, 0.8339], ["O", 0.5814, 0.48, 0.354], ["Ti", 0.3732, 0.219, 0.8237], ["N", 0.5125, 0.2844, 0.7644], ["N", 0.8264, 0.0381, 0.301], ["Ti", 0.9795, 0.0539, 0.2368], ["O", 0.7069, 0.0377, 0.0931], ["O", 0.2235, 0.5641, 0.0984], ["O", 0.6505, 0.2577, 0.4463], ["Ti", 0.3247, 0.9453, 0.8744], ["Ti", 0.4217, 0.2648, 0.1039], ["O", 0.6855, 0.8093, 0.1831], ["N", 0.3957, 0.7849, 0.238], ["Ti", 0.7529, 0.0754, 0.7259], ["N", 0.6521, 0.0342, 0.8658], ["Ti", 0.1277, 0.3323, 0.8154], ["O", 0.8119, 0.5735, 0.3602], ["O", 0.6454, 0.46, 0.8961], ["O", 0.2817, 0.8309, 0.9987], ["O", 0.1618, 0.4772, 0.901], ["O", 0.0644, 0.7083, 0.9737], ["Ti", 0.2806, 0.6927, 0.317], ["Al", 0.3976, 0.4219, 0.697], ["Ti", 0.0474, 0.9853, 0.7222], ["Al", 0.0544, 0.338, 0.3268], ["O", 0.1029, 0.2081, 0.929], ["Al", 0.542, 0.5763, 0.8838], ["N", 0.0388, 0.0348, 0.3985], ["Ti", 0.6413, 0.298, 0.6072], ["O", 0.5596, 0.2302, 0.0107], ["N", 0.95, 0.4624, 0.0567], ["O", 0.3957, 0.1705, 0.4972], ["Ti", 0.4763, 0.5495, 0.4823], ["Ti", 0.4164, 0.779, 0.0707], ["O", 0.7685, 0.701, 0.6128], ["N", 0.3151, 0.7882, 0.4527], ["Ti", 0.1419, 0.8927, 0.427], ["N", 0.7685, 0.4174, 0.5529], ["N", 0.1336, 0.7805, 0.2698]]}, "structure_after_r2scan": {"lattice_angstrom": [[11.13, -0.011, 0.357], [-0.011, 11.078, 0.243], [0.357, 0.243, 11.128]], "sites_fractional": [["O", 0.4222, 0.8451, 0.7826], ["O", 0.3834, 0.0687, 0.747], ["O", 0.4321, 0.437, 0.1172], ["Ti", 0.4213, 0.8906, 0.3599], ["N", 0.9562, 0.8049, 0.4369], ["Ti", 0.5873, 0.0457, 0.0177], ["Ti", 0.8371, 0.9692, 0.9688], ["O", 0.4929, 0.9143, 0.5307], ["Ti", 0.2435, 0.696, 0.5791], ["Ti", 0.8951, 0.309, 0.102], ["O", 0.8439, 0.5831, 0.8428], ["O", 0.2867, 0.9824, 0.3719], ["N", 0.4918, 0.9069, 0.9955], ["N", 0.1553, 0.9135, 0.8143], ["O", 0.3101, 0.3143, 0.9918], ["Ti", 0.1764, 0.164, 0.0558], ["Al", 0.9293, 0.4107, 0.5792], ["Ti", 0.5663, 0.8673, 0.8387], ["O", 0.9487, 0.5677, 0.5333], ["Ti", 0.3205, 0.1791, 0.3497], ["O", 0.1975, 0.28, 0.3673], ["Al", 0.6451, 0.3024, 0.8847], ["Al", 0.7756, 0.5913, 0.5145], ["Ti", 0.7183, 0.4, 0.3781], ["O", 0.8754, 0.0638, 0.5765], ["N", 0.0315, 0.2288, 0.1885], ["O", 0.0039, 0.3768, 0.7091], ["O", 0.0976, 0.1179, 0.6384], ["Ti", 0.9958, 0.7243, 0.584], ["O", 0.356, 0.526, 0.3517], ["N", 0.8102, 0.3617, 0.2394], ["O", 0.0258, 0.4913, 0.2907], ["Al", 0.791, 0.4843, 0.9709], ["O", 0.7808, 0.3126, 0.9794], ["N", 0.942, 0.9279, 0.0817], ["O", 0.9781, 0.2998, 0.469], ["Ti", 0.4674, 0.0629, 0.5987], ["N", 0.2714, 0.3207, 0.7407], ["Al", 0.8049, 0.7338, 0.0993], ["N", 0.9478, 0.6934, 0.1758], ["O", 0.3463, 0.5606, 0.612], ["Al", 0.4585, 0.4354, 0.2725], ["N", 0.4503, 0.2717, 0.2807], ["O", 0.1284, 0.0174, 0.1209], ["O", 0.6115, 0.6527, 0.5206], ["Ti", 0.0723, 0.8172, 0.1059], ["Ti", 0.8655, 0.9612, 0.4395], ["Al", 0.8723, 0.5253, 0.2056], ["Al", 0.0104, 0.1498, 0.5167], ["N", 0.1278, 0.8626, 0.5792], ["O", 0.4414, 0.6381, 0.0101], ["O", 0.1291, 0.6574, 0.7094], ["Ti", 0.6944, 0.9451, 0.2607], ["O", 0.2981, 0.1609, 0.1752], ["Ti", 0.6357, 0.8182, 0.5594], ["Ti", 0.0086, 0.6648, 0.3325], ["O", 0.6188, 0.1188, 0.6246], ["N", 0.7144, 0.8819, 0.4303], ["O", 0.8995, 0.0257, 0.8122], ["O", 0.7934, 0.8059, 0.9477], ["O", 0.2947, 0.0909, 0.9487], ["O", 0.4106, 0.5169, 0.8381], ["O", 0.7412, 0.2419, 0.7534], ["O", 0.6845, 0.897, 0.6989], ["Ti", 0.7974, 0.7224, 0.7907], ["Al", 0.0795, 0.5556, 0.0214], ["O", 0.9529, 0.8023, 0.7429], ["O", 0.7565, 0.5827, 0.0931], ["O", 0.535, 0.991, 0.2759], ["N", 0.1502, 0.6592, 0.4592], ["O", 0.6213, 0.7036, 0.8287], ["Ti", 0.3192, 0.492, 0.9966], ["O", 0.5097, 0.4274, 0.5796], ["Al", 0.0885, 0.7585, 0.819], ["O", 0.5768, 0.4918, 0.3487], ["Ti", 0.3693, 0.2224, 0.8297], ["N", 0.5125, 0.2985, 0.7765], ["N", 0.8361, 0.0363, 0.2932], ["Ti", 0.996, 0.0642, 0.2271], ["O", 0.7269, 0.0338, 0.0935], ["O", 0.2143, 0.5644, 0.1022], ["O", 0.6442, 0.2697, 0.4525], ["Ti", 0.304, 0.9442, 0.8717], ["Ti", 0.4216, 0.2644, 0.1177], ["O", 0.6993, 0.8065, 0.1903], ["N", 0.3871, 0.7871, 0.2341], ["Ti", 0.7526, 0.08, 0.7239], ["N", 0.6633, 0.0276, 0.8729], ["Ti", 0.1191, 0.3512, 0.814], ["O", 0.8064, 0.5733, 0.3559], ["O", 0.6416, 0.4639, 0.9107], ["O", 0.2509, 0.8365, 0.0125], ["O", 0.1665, 0.4829, 0.9047], ["O", 0.0616, 0.7064, 0.9656], ["Ti", 0.2795, 0.6755, 0.3271], ["Al", 0.3992, 0.4315, 0.7053], ["Ti", 0.0499, 0.9771, 0.7068], ["Al", 0.0571, 0.3362, 0.3209], ["O", 0.0825, 0.2325, 0.9358], ["Al", 0.5388, 0.58, 0.895], ["N", 0.0415, 0.0418, 0.3916], ["Ti", 0.6332, 0.309, 0.6114], ["O", 0.5468, 0.2117, 0.0071], ["N", 0.9471, 0.4612, 0.0521], ["O", 0.389, 0.1558, 0.5016], ["Ti", 0.4693, 0.572, 0.4809], ["Ti", 0.3926, 0.7843, 0.071], ["O", 0.7951, 0.7093, 0.6197], ["N", 0.3773, 0.7325, 0.4545], ["Ti", 0.1265, 0.8938, 0.4119], ["N", 0.7616, 0.4251, 0.5601], ["N", 0.1373, 0.7817, 0.2634]]}, "run_times": ["r²SCAN and HSE06 on the channel's crystal in our DFT code (4 atoms): 11 s on 16 vCPUs (Intel Xeon).", "melt, quench and vibrations of the glass with PET-MAD, 6 runs (112 atoms): 1,492 to 2,085 s each on 4 vCPUs (AMD EPYC, Intel Xeon).", "r²SCAN relaxation of the glass in our DFT code, 6 runs (112 atoms): 224 to 932 s each on 16 vCPUs (Intel Xeon).", "levels of the glass in our DFT code, once with HSE06 and twice with dielectric-dependent PBE0, 6 runs (112 atoms): 419 to 773 s each on 16 vCPUs (Intel Xeon).", "melt and quench of the insulator on the channel with PET-MAD, 10 runs (296 atoms): 1,299 to 1,741 s each on 16 vCPUs (AMD EPYC).", "r²SCAN relaxation of the stack in our DFT code, 10 runs (386 atoms): 446 to 1,219 s each on 16 vCPUs (Intel Xeon)."]}